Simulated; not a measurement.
{"material": "amorphous Si₅₂Al₃₅B₁₃ oxide", "family": "silicate glasses and oxynitrides", "design": {"base": "Si", "second": "Al", "second_percent": 35, "third": "B", "third_percent": 13, "fourth": null, "fourth_percent": 0, "nitrogen": 0}, "nominal_atomic_percent": {"Al": 12.68, "B": 4.71, "O": 63.77, "Si": 18.84}, "method": "The learned potential PET-MAD-S 1.6 cooled 6 melts of about 101 atoms (starting temperature 4300 to 4500 K) at 120 K/ps, with its pressure corrected to DFT's, to 45% of their starting temperature, and then to 300 K in a few ps. r²SCAN+rVV10 then relaxed each glass's atoms and volume at 0 K. Springs kept the hot anions from pairing. So fast a quench leaves more disorder than a real glass has, and the composition may really crystallise or unmix. VASP then calculated the cells in r²SCAN+rVV10 at one k-point, without spin. A learned potential proposes how the ions follow a strain or a field, and directions in which it slides are pinned. That can leave one cell's modulus a fifth too high. The moduli are Voigt's averages, an upper bound. Neighbours are counted within 1.32 times the cation's usual distance to its three nearest anions, and their means are over the cations. The mean bond length averages each kind of bond's median. The formation energy is from the elements' crystals and molecules, with no correction. The electrons' responses are plain r²SCAN's. The spectrum is of independent electrons on a finer mesh, with the empty bands raised by HSE06's shift. Tauc's line is fitted where α is 30,000 to 200,000 per cm, and no gap is given where it ends well below the cells' lowest transitions. The index is at 633 nm, from ε∞ in a finite field, with that spectrum's dispersion.", "check_against_measurements": {"summary": "Against measurements on dense films and bulk glasses of oxides and oxynitrides, this method's mean error, and its root-mean-square error in a change, were: density 1% low and 5% (45 cases); Young's modulus 18% low and 21% (29 cases); index 1% high and 3% (34 cases); dielectric constant κ 3% low and 37% (76 cases); Tauc gap 13% low and 23% (31 cases, and 1 with no value). Over amorphous materials of all sorts, they were 1% high and 2% for 50 bond lengths, and 1% high and 13% for 53 coordination numbers. No formation energy or thermal conductivity was compared.", "properties": {"density": {"bar": "met", "least_change_taken_as_resolved": "12%"}, "Young's modulus": {"bar": "missed, with an error in a change of 21% (23% among films), against a bar of 11% and 64% for predicting no change", "least_change_taken_as_resolved": "26%"}, "refractive index": {"bar": "missed, with an error in a change of 4.1% among films, against a bar of 3.5% and 19% for predicting no change", "least_change_taken_as_resolved": "7%"}, "dielectric constant κ": {"bar": "missed, with an error in a change of 37% (45% among films), against a bar of 15% and 90% for predicting no change", "least_change_taken_as_resolved": "57%"}, "Tauc gap": {"bar": "missed, with an error in a change of 23%, against a bar of 9% and 39% for predicting no change", "least_change_taken_as_resolved": "26%"}, "mean bond length": {"bar": "missed, with an error in a change of 2.7% among films, against a bar of 2% and 22% for predicting no change", "least_change_taken_as_resolved": "4%"}, "mean coordination number": {"bar": "missed, with an error in a change of 13% (15% among films), against a bar of 10% and 69% for predicting no change", "least_change_taken_as_resolved": "17%"}}}, "density_g_per_cm3": {"mean": 2.362, "standard_error": 0.02, "cells": 6}, "youngs_modulus_gpa": {"mean": 75.648, "standard_error": 3.662, "cells": 6}, "refractive_index": {"mean": 1.511, "standard_error": 0.006, "cells": 4}, "static_dielectric_constant": {"mean": 5.006, "standard_error": 0.236, "cells": 4}, "tauc_gap_ev": {"mean": 6.741, "standard_error": 0.031, "cells": 4}, "mean_coordination": {"mean": 3.968, "standard_error": 0.019, "cells": 6}, "mean_bond_length_angstrom": {"mean": 1.654, "standard_error": 0.002, "cells": 6}, "formation_energy_ev_per_atom": {"mean": -2.952, "standard_error": 0.008, "cells": 6}, "neighbours": {"Al": {"O": {"number": 4.247, "median_distance_angstrom": 1.778}}, "B": {"O": {"number": 3.069, "median_distance_angstrom": 1.371}}, "O": {"Al": {"number": 0.845, "median_distance_angstrom": 1.778}, "B": {"number": 0.23, "median_distance_angstrom": 1.371}, "Si": {"number": 1.181, "median_distance_angstrom": 1.62}}, "Si": {"O": {"number": 4.009, "median_distance_angstrom": 1.62}}}, "spectrum": {"note": "Near and below the gap it includes the defect states that so fast a quench leaves.", "photon_energy_ev": [5.7, 6.2, 6.7, 7.2, 7.7, 8.2, 8.7, 9.2, 9.7], "epsilon_2": [0.0, 0.003, 0.017, 0.07, 0.143, 0.268, 0.429, 0.656, 0.952]}, "notes_on_the_results": {"remarks": ["HSE06's highest filled and lowest empty levels at Γ, which may be a defect's, lie 5.97, 6.12, 6.16, 5.82 eV apart in the cells. It puts the six levels on each side of the gap 1.15 eV further apart, on average, than r²SCAN does.", "Tauc's line is fitted to the cells' mean r²SCAN spectrum of independent electrons, raised by that much, where α is 30,000 to 200,000 cm⁻¹. α first reaches 10,000 cm⁻¹ at 7.05 eV and 100,000 cm⁻¹ at 8.65 eV.", "The cells' own indices are 1.517, 1.503, 1.524, 1.501, and those cells' mean density is 2.369 g/cm³."]}, "run_times": ["melt and quench on the learned potential PET-MAD-S 1.6, 6 runs (97 to 102 atoms): 4,353 to 7,161 s each on 4 vCPUs (AMD EPYC, Intel Xeon).", "r²SCAN+rVV10 relaxation in VASP, 6 runs (97 to 102 atoms): 160 to 414 s each on 16 vCPUs (AMD EPYC, Intel Xeon).", "r²SCAN response to a field in VASP, 4 runs (97 to 102 atoms): 748 to 1,734 s each on 16 vCPUs (AMD EPYC, Intel Xeon).", "r²SCAN response to a field in VASP (again, by damped steps, as the Born charges had missed their sum rule), 3 runs (102 atoms): 1,578 to 2,540 s each on 16 vCPUs (AMD EPYC).", "r²SCAN+rVV10 force constants in VASP, 4 runs (97 to 102 atoms): 486 to 715 s each on 16 vCPUs (AMD EPYC).", "r²SCAN+rVV10 elastic constants in VASP, 6 runs (97 to 102 atoms): 672 to 2,057 s each on 16 vCPUs (AMD EPYC, Intel Xeon).", "HSE06 levels in VASP, 4 runs (97 to 102 atoms): 112 to 186 s each on 16 vCPUs (AMD EPYC, Intel Xeon).", "r²SCAN optical spectrum in VASP, 4 runs (97 to 102 atoms): 399 to 423 s each on 16 vCPUs (AMD EPYC, Intel Xeon)."]}